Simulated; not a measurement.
{"formula": "NaSrCrO4", "space_group": "P2_1/m", "property": "refractive index and optical absorption", "method": {"name": "r²SCAN+U by independent particles, moved to HSE06's gap, without excitons, local fields, phonons or spin–orbit coupling", "program": "dft", "known_error": "We have no test on magnets, and in our tests on 54 other crystals with direct gaps over 1.2 eV, it missed the refractive index measured below the gap by 3% on average."}, "notes": ["The onsets share the error of HSE06's gap. In our tests on 44 magnetic insulators of 3d metals, HSE06 missed the measured gap, mostly an edge of absorption, by 0.7 eV on average, and was usually too wide.", "Coordinates of k are in the reciprocal axes of the conventional cell.", "The remaining notes are on the crystal's structure and ground state.", "r²SCAN+U can choose the wrong magnetic order, or give one to a crystal that really has none."], "caution": "Some of these results are doubtful; see the notes after them.", "values": {"refractive_index_at_long_wavelengths": 1.84, "electronic_permittivity": 3.37, "refractive_index_at_589_nm": 1.89, "refractive_index_at_589_nm_by_polarisation": {"along b": 1.81, "at 16° from a": 1.89, "at 36° from c": 1.97}, "birefringence_at_long_wavelengths": 0.136, "birefringence_at_589_nm": 0.155, "abbe_number": null, "onset_of_direct_absorption_at_1_per_μm_eV": 2.53, "onset_above_band_gap_eV": 0.04, "onset_of_direct_absorption_at_10_per_μm_eV": 4.95, "direct_absorption_at_589_nm_per_μm": 0, "efficiency_of_an_ideal_solar_cell_0.5_μm_thick_by_direct_absorption_percent": 7.0}, "structure": {"cell": {"a": 5.645, "b": 5.76, "c": 6.739, "beta": 109.94}, "sites": [["Na", "2e", 0.1505, 0.25, 0.017], ["Sr", "2e", 0.2691, 0.25, 0.5566], ["Cr", "2e", 0.7253, 0.25, 0.1793], ["O", "2e", 0.5406, 0.25, 0.3315], ["O", "2e", 0.5912, 0.25, 0.9192], ["O", "4f", 0.0643, 0.5222, 0.7453]], "relaxed_in": "r²SCAN+U (U = 1 eV on Cr)", "starting_structure": "a calculated one from the Alexandria database"}, "ground_state": {"method": "r²SCAN+U", "program": "dft", "energy_above_hull_meV_per_atom": 26, "magnetic_order": "ferromagnetic", "kind_of_order_is_decided_in_this_method": false}, "notes_on_the_results": {"notes": ["Every transition is moved up by 1.80 eV, which makes the least direct gap 2.49 eV, as in HSE06. That is also its band gap.", "The transition across r²SCAN+U's least direct gap, at a point near k = (0.5, 0.38, −0.5), is forbidden or nearly so: its Kane energy 2|p|²/m is under 0.01 eV. No transition at that point up to 3.0 eV higher has a mean Kane energy of 1 eV.", "Some polarisation reaches 1 per μm at 2.51 eV, but from 3.06 to 3.94 eV none does, and only at 4.02 eV do they all. The first polarisation lies at 43° from c and the last along b, 90° apart. In between, the strongest absorption falls back to 0.00 per μm, at 3.29 eV.", "Up to 9 eV, the mean ε₂, smoothed by 0.1 eV, has 7 peaks, of which the lowest in energy and the most prominent are 0.32 at 2.7 eV, 2.0 at 5.1 eV, 2.2 at 6.0 eV and 5.5 at 8.6 eV.", "The mean index rises by 0.1063 from 656 to 486 nm, for an Abbe number of 8.4, which doesn't count, since the crystal absorbs at or near those wavelengths.", "The mean indices, the absorption, its onsets and the efficiency are from n and k averaged over the three principal polarisations, whose permittivities are the eigenvalues of the complex tensor. The electronic permittivity is the mean of those eigenvalues in the static limit, and so needn't be the mean index squared.", "Sunlight (AM1.5G) offers 6.3 mA/cm² above the band gap of 2.49 eV, of which a film 500 nm thick on a mirror, with no reflection at its front, absorbs 3.5. With only the radiative loss of a perfect absorber with that gap, a film's efficiency would be 7.0%. That is as uncertain as the absorption near the edge.", "The shift exceeds the gap that it corrects, so the strength of the absorption near the edge is uncertain. Where that absorption is strong, the index is uncertain too, even at long wavelengths. In a magnet one shift for all transitions is crude, and those within an ion's own shell, which colour many such crystals, are missing.", "A weaker band lies below the main absorption, and the onset at 1 per μm may be either's.", "The remaining notes are on the crystal's structure and ground state.", "The magnetic order is undecided, since the lowest states are too close to rank with confidence.", "The gap depends on the order: in r²SCAN+U and on the same k-points, another state, with opposed spins and no net moment, has a gap that is 0.12 eV wider.", "In our tests on oxides of tetravalent or pentavalent Cr, so narrow a gap in r²SCAN with a U was typically a quarter of HSE06's. So it may be several times too narrow, though the only one that we could set against measurement was too wide."]}, "run_times": {"this_property": ["HSE06 single point with band energies (14 atoms, 36 k-points, bands at 8 k-points, spin-polarised): 80 s on 16 vCPUs (Intel Xeon).", "r²SCAN+U single point with independent-particle optics (14 atoms, 200 k-points, 100-point k-mesh for the optics, 122 bands, k·p interpolation between the k-points, spin-polarised): 89 s on 16 vCPUs (Intel Xeon).", "r²SCAN+U single point with independent-particle optics (14 atoms, 200 k-points, 1 k-point for the optics, 39 empty bands, spin-polarised): 22 s on 16 vCPUs (AMD EPYC).", "Together these used 51 vCPU-minutes."]}}